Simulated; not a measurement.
{"formula": "KGa(SeO3)2", "space_group": "Pnma", "property": "relaxed structure and formation energy", "method": {"name": "r²SCAN", "program": "dft", "known_error": "On oxides and halides in our tests, it missed measured formation enthalpies by 0.07 eV per atom and volumes by 1% on average. Its competing phases and elements may have used any of our builds. Put on one zero, their energies agreed within 0.13 meV per atom in nine of ten, but about one magnetic run in fifty ended in another state."}, "notes": ["A learned potential took the relaxation's first steps, and DFT finished it. No distortion of lower symmetry was looked for, except any that an order of spins or orbitals brings, so the crystal may be unstable against one.", "The hull is built from a list of measured and predicted phases of these elements, in the same method. Most of those were relaxed by a learned potential and then loosely by DFT, which in a few left the potential's cell as it was.", "A label such as Se1 counts that element's sites, in the structure's order.", "The formation energy is relative to bcc K, α-Ga, trigonal Se and O₂ molecules.", "Our list of phases has no other structure of this formula, so none was compared.", "The gap in r²SCAN is typically 20 to 30% too narrow, by our tests."], "structure": {"cell": {"a": 14.98, "b": 5.343, "c": 7.339}, "sites": [["K", "4c", 0.1111, 0.25, 0.0708], ["Ga", "4c", 0.3722, 0.25, 0.1909], ["Se", "4c", 0.0231, 0.25, 0.6155], ["Se", "4c", 0.2253, 0.25, 0.494], ["O", "4c", 0.3371, 0.25, 0.4488], ["O", "4c", 0.4113, 0.25, 0.93], ["O", "8d", 0.0333, 0.003, 0.7608], ["O", "8d", 0.2208, 0.005, 0.6432]], "relaxed_in": "r²SCAN", "before_relaxation": {"source": "a measured one from the Crystallography Open Database", "space_group": "Pnma", "cell": {"a": 14.975, "b": 5.325, "c": 7.287}, "sites": [["K", "4c", 0.1106, 0.25, 0.0744], ["Ga", "4c", 0.3722, 0.25, 0.1913], ["Se", "4c", 0.0228, 0.25, 0.6164], ["Se", "4c", 0.2256, 0.25, 0.495], ["O", "4c", 0.337, 0.25, 0.4498], ["O", "4c", 0.4117, 0.25, 0.9296], ["O", "8d", 0.0333, 0.0029, 0.7609], ["O", "8d", 0.2203, 0.0058, 0.6433]]}}, "values": {"formation_energy_eV_per_atom": -1.406, "energy_above_hull_meV_per_atom": 0, "cohesive_energy_eV_per_atom": 3.99, "band_gap_eV": 4.15, "gap_is_direct": true, "least_direct_gap_eV": 4.15, "density_g_per_cm3": 4.1, "volume_Å3_per_atom": 14.69, "magnetic_order": "none", "dimensions_of_bonding": 3, "is_polar": false, "nearest_neighbours_Å": {"Se–O": 1.7, "Ga–O": 1.96, "K–O": 2.83}, "neighbours": {"K": "8 O at 2.83 to 2.92 Å and 4 Se (1 at 3.55, 1 at 3.59 and 2 at 3.67 Å) [4 more O at 3.77 to 3.78 Å]", "Ga": "6 O at 1.96 to 2.02 Å [GaO₆ octahedron, angles 84 to 94°]", "Se1": "3 O (2 at 1.70 and 1 at 1.71 Å) [SeO₃ trigonal pyramid]", "Se2": "3 O at 1.71 Å and 1 K at 3.55 Å", "O1 and O3": "1 Se at 1.70 to 1.71 Å, 1 Ga at 1.96 to 2.02 Å (Se–O–Ga 115 to 117°) and 2 K at 2.83 to 2.92 Å", "O2": "1 Se at 1.71 Å and 1 Ga at 2.00 Å (Se–O–Ga 118°)", "O4": "1 Se at 1.71 Å, 1 Ga at 1.98 Å (Se–O–Ga 132°) and 1 K at 2.91 Å"}, "shortest_distances_of_other_pairs_Å": {"K–Ga": 3.87}, "lowest_mixture_of_other_formulas": [{"formula": "Ga2(SeO3)3", "space_group": "P6_3/m", "share_of_atoms": 0.467, "formation_energy_eV_per_atom": -1.233, "structure_is_by_analogy": true}, {"formula": "K2Se2O5", "space_group": "Pbca", "share_of_atoms": 0.45, "formation_energy_eV_per_atom": -1.367, "structure_is_from": "the Materials Project"}, {"formula": "Ga2O3", "space_group": "C2/m", "share_of_atoms": 0.083, "formation_energy_eV_per_atom": -2.087, "structure_is_from": "the Materials Project"}], "energy_above_that_mixture_meV_per_atom": -42}, "measured": ["Measured at 173 K: a = 14.975 Å, b = 5.325 Å and c = 7.287 Å (Lee and Ok, Inorganic Chemistry, 2013; COD 4334770). The relaxed volume is 1.1% larger. In the measured cell, the relaxed fractional coordinates put every atom within 0.03 Å of its measured place.", "Measured: volume 14.53 Å³/atom (173 K, diffraction)."], "notes_on_the_results": {"notes": ["Through its 6 O, Ga shares corners with 6 Se. Through its 3 O, each Se shares corners with 3 Ga. That count leaves out K.", "The relaxed crystal is itself among the listed phases, one from the Materials Project, and the Materials Project or the COD lists a sample in its space group.", "No moments survive from a start with parallel spins.", "The band gap is direct, at Γ."]}, "run_times": {"relaxation_and_ground_state": ["The learned potential PET-MAD, first guess at the structure, which DFT may not use (40 atoms): 16 s on 4 vCPUs (AMD EPYC).", "r²SCAN single point, 2 runs (40 atoms): 17 s (24 k-points, spin-polarised) and 17 s (64 k-points) on 16 vCPUs (AMD EPYC).", "r²SCAN relaxation (40 atoms, 24 k-points, 6 steps): 21 s on 16 vCPUs (AMD EPYC).", "r²SCAN single point with band energies, 2 runs (40 atoms, 24 k-points): 9 s (bands at 4 k-points) and 26 s (bands at 48 k-points) on 16 vCPUs (AMD EPYC).", "Together these used 25 vCPU-minutes."]}}